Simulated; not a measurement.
{"formula": "LiAg5Cl6", "space_group": "C2/m", "property": "Bader charges", "method": {"name": "r²SCAN, with Bader's analysis of the density", "program": "our DFT code", "known_error": "In our tests on over 100 crystals, our DFT code's and VASP's mean charges of an element differed by 0.01 e in the median, and by about 0.3 e at most, in perchlorates, where our DFT code's match a calculation with all the electrons."}, "notes": ["A Bader charge is not an oxidation state: in a salt it's usually smaller, and in an alloy it also counts how the atoms share the space.", "Our own script averages the atoms' charges, and gives any maximum of the density on a bond between two like atoms of a non-metal or metalloid to those atoms.", "The remaining notes are on the crystal's structure and ground state.", "r²SCAN puts Cu's and Ag's filled d levels too high, so such a compound's gap is typically 1 to 2 eV too narrow, and can close."], "structure": {"cell": {"a": 6.746, "b": 11.673, "c": 6.709, "beta": 109.71}, "sites": [["Li", "2a", 0, 0, 0], ["Ag", "2d", 0, 0.5, 0.5], ["Ag", "4g", 0, 0.3333, 0], ["Ag", "4h", 0, 0.1688, 0.5], ["Cl", "4i", 0.2386, 0, 0.7632], ["Cl", "8j", 0.2412, 0.1603, 0.2458]], "relaxed_in": "r²SCAN", "starting_structure": "a calculated one from the Alexandria database"}, "values": {"mean_charges_e": {"Li": 0.92, "Ag": 0.62, "Cl": -0.67}, "mean_basin_volumes_Å3": {"Li": 3.9, "Ag": 19.1, "Cl": 24.9}}, "ground_state": {"method": "r²SCAN", "program": "our DFT code", "energy_above_hull_meV_per_atom": 11, "magnetic_order": "none"}, "run_times": {"this_property": ["Our DFT code, r²SCAN single point with Bader charges (12 atoms, 180 k-points): 44 s on 4 vCPUs (Intel Xeon)."]}}